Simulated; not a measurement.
{"formula": "WB2", "space_group": "P6_3/mmc", "property": "the elastic constants, and the bulk, shear and Young's moduli", "method": {"name": "small strains, starting from the crystal as relaxed in AM05", "program": "VASP 6.6.1", "run_in": "AM05", "as_run": ["VASP strained the relaxed crystal, in AM05."], "in_general": "The cell is strained slightly along each independent direction, its atoms are relaxed, and the elastic constants are read from the stresses, in the ground state's own method and magnetic order. The moduli are Hill's means for a dense polycrystal at 0 K. They say how a perfect crystal gives at first, and nothing of when it yields or breaks. Our DFT code, VASP or ABINIT gives the forces and stresses, and our own scripts fit the constants to them. Outside our DFT code they also relax the atoms, and they correct VASP's stress for its cutoff.", "caveats": ["This compound was long called W₂B₅, but is now known to be W₂B₄."]}, "notes": ["VASP strained the relaxed crystal, in AM05."], "values": {"bulk_modulus_in_GPa": 342, "shear_modulus_in_GPa": 241, "Young's_modulus_in_GPa": 586}, "structure": {"cell": {"a": 2.998, "c": 13.902}, "sites": [["W", "4f", "1/3", "2/3", 0.6358], ["B", "2b", 0, 0, 0.25], ["B", "2c", "1/3", "2/3", 0.25], ["B", "4f", "1/3", "2/3", 0.0235]], "relaxed_in": "AM05", "starting_structure": "a calculated one from the Materials Project"}, "notes_on_the_results": {"notes": ["Elastic constants in GPa (atoms relaxed under strains of about 2%, x along a and y in the plane of a and b): C₁₁ = 624, C₁₂ = 156, C₁₃ = 199, C₃₃ = 741, C₄₄ = 248.", "A polycrystal, by Hill's mean: bulk modulus 342 GPa, shear modulus 241 GPa, Young's modulus 586 GPa, Poisson's ratio 0.21."]}, "run_times": {"this_calculation": ["The learned potential PET-OMat, finite-difference Hessian to precondition DFT's relaxation, 4 runs (12 atoms): 10 to 11 s each on 4 vCPUs (Intel Xeon), summing to 41 s.", "VASP, AM05 relaxation in a fixed cell for the elastic constants, 4 runs (12 atoms, 1,805 k-points, 3 steps): 2.9 to 20 min each on 16 vCPUs, summing to 50 min.", "Together these used 13 vCPU-hours."]}}